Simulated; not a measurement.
{"formula": "Au4In2Bi", "space_group": "C2/c", "property": "plasma frequency and Fermi velocity", "method": {"name": "r²SCAN", "program": "The DFT code and BoltzTraP2 26.3.1", "known_error": "In our tests on 28 metals, its plasma frequencies missed the measured ones by 13% in the median and were mostly too high, most of all in the magnets Fe and FeSn, at 1.7 and 2.6 times the measured."}, "notes": ["BoltzTraP2 interpolated the bands from 12354 irreducible k-points. The sums over the Fermi surface are at 300 K, without spin–orbit coupling. The plasma frequency is Drude's, unscreened. All electrons are taken to have one mean free path λ, which isn't calculated. Correlations that make electrons heavier are left out."], "caution": "The crystal's structure or ground state is in some doubt; see the notes after the results.", "structure": {"cell": {"a": 17.49, "b": 5.273, "c": 6.99, "beta": 105.92}, "sites": [["Au", "8f", 0.0759, 0.2594, 0.1896], ["Au", "8f", 0.1803, 0.3934, 0.9342], ["In", "8f", 0.174, 0.1154, 0.5852], ["Bi", "4e", 0, 0.769, 0.25]], "relaxed_in": "r²SCAN", "starting_structure": "a calculated one from the Alexandria database"}, "values": {"plasma_frequency_eV": 4.7, "rms_fermi_velocity_1e5_m_per_s": 7.24, "resistivity_times_mean_free_path_1e-16_ohm_m2": 17.3, "lowest_plasma_frequency_eV": 4.29, "highest_plasma_frequency_eV": 4.98, "resistivity_times_mean_free_path_along_best_axis_1e-16_ohm_m2": 15.6, "resistivity_times_mean_free_path_along_worst_axis_1e-16_ohm_m2": 20.2}, "ground_state": {"method": "r²SCAN", "program": "dft", "energy_above_hull_meV_per_atom": 60, "magnetic_order": "none"}, "notes_on_the_results": {"notes": ["The plasma frequency is 4.98 eV along b, 4.82 at 25° from [10−1] and 4.29 at 23° from [101], with a root mean square of 4.70. On their own k-mesh, these sums have 0.36 states per eV and atom at the Fermi level.", "The resistivity times λ is 15.6 × 10⁻¹⁶ Ω m² along b, 16.8 at 21° from [10−1] and 20.2 at 27° from [101], with a harmonic mean of 17.3.", "The remaining notes are on the crystal's structure and ground state.", "The crystal's relaxation moved far from the starting structure."]}, "run_times": {"this_property": ["r²SCAN single point with band energies, 29 runs (14 atoms, 160 k-points): from 20 s (bands at 69 k-points) to 91 s (bands at 882 k-points) on 16 vCPUs, summing to 29 min.", "BoltzTraP2, band interpolation and Boltzmann transport, 4 runs (14 atoms, 6 bands): from 5 s (69 irreducible k-points) to 16 s (1,403 irreducible k-points) on 4 vCPUs, summing to 36 s.", "BoltzTraP2, band interpolation and Boltzmann transport, 2 runs (14 atoms, 6 bands): 42 s (4,085 irreducible k-points) and 10 min (12,354 irreducible k-points) on 32 vCPUs (Intel Xeon).", "Together these used 14 vCPU-hours."]}}